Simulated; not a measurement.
{"formula": "C13H8AgF3N4O3S2", "space_group": "P-1", "property": "spin–orbit splittings at the band edges", "method": {"name": "r²SCAN with spin–orbit coupling", "program": "dft", "known_error": "In our tests on 11 semiconductors with no atom heavier than tellurium, r²SCAN's split-off energies were typically 5% under the measured ones (in Carrier and Wei, arXiv:cond-mat/0403409), while its gaps are usually too narrow, and its spin splittings have had only one test against measurement (Sakano et al., arXiv:1205.3005)."}, "notes": ["The bands, and so the gap, were made self-consistent with spin–orbit coupling, with no atom moved.", "The crystal has an inversion, which with time reversal keeps every level twofold, so no band's spins are split.", "Coordinates of k are in the reciprocal axes of the conventional cell.", "The remaining notes are on the crystal's structure and ground state.", "r²SCAN+rVV10 puts Cu's and Ag's filled d levels too high, so such a compound's gap is typically 0.6 to 1.1 eV too narrow, and can close."], "values": {"r²SCAN_gap_without_the_coupling_eV": 1.74, "r²SCAN_gap_with_the_coupling_eV": 1.72, "valence_top_at": "Γ", "conduction_bottom_at": "zone-boundary point k = (0, 0.5, 0.5)", "valence_spin_splitting_meV": 0, "valence_spin_splitting_coefficient_α_eV_Å": 0, "conduction_spin_splitting_meV": 0, "conduction_spin_splitting_coefficient_α_eV_Å": 0}, "structure": {"cell": {"a": 6.378, "b": 10.561, "c": 11.235, "alpha": 83.86, "beta": 90.35, "gamma": 85.07}, "sites": [["Ag", "1a", 0, 0, 0], ["Ag", "1g", 0, 0.5, 0.5], ["C", "2i", 0.0931, 0.2794, 0.0857], ["C", "2i", 0.2196, 0.636, 0.8269], ["C", "2i", 0.2346, 0.091, 0.5802], ["C", "2i", 0.2689, 0.512, 0.2744], ["C", "2i", 0.2981, 0.2181, 0.0592], ["C", "2i", 0.386, 0.2355, 0.9455], ["C", "2i", 0.3903, 0.9148, 0.8767], ["C", "2i", 0.3944, 0.5987, 0.7521], ["C", "2i", 0.3968, 0.6461, 0.6313], ["C", "2i", 0.4144, 0.1408, 0.1493], ["C", "2i", 0.4164, 0.8242, 0.0728], ["C", "2i", 0.4308, 0.3875, 0.4361], ["C", "2i", 0.4345, 0.4829, 0.2004], ["O", "2i", 0.0283, 0.1186, 0.7767], ["O", "2i", 0.1322, 0.7777, 0.4111], ["O", "2i", 0.1747, 0.3068, 0.6739], ["N", "2i", 0.0318, 0.6476, 0.9917], ["N", "2i", 0.2083, 0.6, 0.9422], ["N", "2i", 0.2652, 0.4645, 0.3903], ["N", "2i", 0.3053, 0.8984, 0.9856], ["H", "2i", 0.1321, 0.5734, 0.2401], ["H", "2i", 0.27, 0.7096, 0.5879], ["H", "2i", 0.3011, 0.2926, 0.8719], ["H", "2i", 0.2963, 0.9761, 0.8099], ["H", "2i", 0.3426, 0.8135, 0.1596], ["H", "2i", 0.3551, 0.1221, 0.2391], ["H", "2i", 0.4264, 0.5208, 0.1069], ["H", "2i", 0.423, 0.3513, 0.5297], ["S", "2i", 0.0057, 0.7358, 0.7711], ["S", "2i", 0.0551, 0.1967, 0.6638], ["F", "2i", 0.1733, 0.9726, 0.588], ["F", "2i", 0.2393, 0.1356, 0.4641], ["F", "2i", 0.4319, 0.0837, 0.6242]], "relaxed_in": "r²SCAN+rVV10", "starting_structure": "a measured one from the Crystallography Open Database"}, "ground_state": {"method": "r²SCAN+rVV10", "program": "dft", "energy_above_hull_meV_per_atom": 316, "magnetic_order": "none"}, "notes_on_the_results": {"notes": ["Without the coupling, neither edge is a threefold level that lies clear of the other bands, so no split-off energy is given.", "The remaining notes are on the crystal's structure and ground state.", "Its volume ends 6% smaller than in the measured structure from which it began. The calculation leaves out thermal and zero-point expansion."]}, "run_times": {"this_property": ["r²SCAN single point, 2 runs (68 atoms): 10 s (12 k-points) and 18 s (60 k-points) on 16 vCPUs (AMD EPYC).", "r²SCAN single point with band energies, 2 runs (68 atoms, 12 k-points): 20 s (bands at 22 k-points) and 40 s (bands at 61 k-points) on 16 vCPUs (AMD EPYC).", "r²SCAN+SOC single point with band energies (68 atoms, 12 k-points, with a search for the band edges over many further k-points): 46 s on 16 vCPUs (AMD EPYC).", "Together these used 36 vCPU-minutes."]}}